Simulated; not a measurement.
{"material": "Sb(0001) on MgSiN₂(100) (β-NaFeO₂ structure)", "family": "metal films on covalent crystals", "design": {"metal": "Sb(0001)", "substrate": "MgSiN2(100)"}, "interface": "Sb(0001) on MgSiN₂(100) (β-NaFeO₂ structure)", "metal_structure": "α-arsenic", "model": "A clean film on a clean face, at 0 K. It is strained to a common cell with at least six of its atoms to a layer, and never to a smaller one or a multiple of that, even where the two lattices match, so it usually meets the face at many different sites. The work of adhesion is the work to part them, or twice the metal's surface energy if that is less. The contact angle follows from it by the Young–Dupré equation.", "method": "r²SCAN+rVV10 with PAW at 450 eV, in the DFT code. The learned potential PET-MAD searched for the face's reconstruction and the film's placing, and DFT relaxed the lowest that it found, with the ceramic's lower half held and the film's outer layers rigid. There is no dipole correction. Each material's crystal and surface energy, and an insulator's band edges, were calculated once beforehand, and aren't among this design's timed runs.", "check_against_measurements": {"summary": "This method failed its check. The work of adhesion was compared with published wetting, mostly read at second hand. Nearly all is of liquid drops, whose works were divided by 0.78, the median ratio of the liquids' measured tensions to the calculated surface energies. On 27 pairs, changes were 0.65 J/m² off, where 0.45 was allowed and predicting none gives 0.61, and the values were 0.7 J/m² too high on average, perhaps because the measured faces were oxidised. Changes of metal on one crystal were 0.44 off, against 0.70, and changes of crystal 0.92, against 0.36. The angle was not scored, and the height and the barrier are unchecked. Only six of the listed crystals were compared, and no film of Sb, Bi or a compound.", "properties": {}}, "caution": "Some of these results are doubtful; see the notes after them.", "work_of_adhesion_J_per_m2": 0.6, "work_to_part_J_per_m2": 0.71, "work_to_part_before_sides_relax_J_per_m2": 1.49, "work_to_part_by_PET_MAD_J_per_m2": 0.49, "given_back_as_sides_relax_J_per_m2": {"film": 0.42, "ceramic": 0.35}, "contact_angle_degrees": 0, "metal_surface_energy_J_per_m2": 0.3, "ceramic_surface_energy_mean_of_both_faces_J_per_m2": 2.28, "first_layer_above_highest_ceramic_atom_angstrom": 2.26, "first_layer_to_nearest_ceramic_atom": {"Sb–N": {"least_angstrom": 2.09, "mean_angstrom": 2.98, "film_atoms": 8, "film_atoms_near_the_least": 3, "near_means_within_angstrom": 0.35}, "Sb–Mg": {"least_angstrom": 3.02, "mean_angstrom": 3.4, "film_atoms": 8, "film_atoms_near_the_least": 5, "near_means_within_angstrom": 0.35}, "Sb–Si": {"least_angstrom": 2.66, "mean_angstrom": 3.21, "film_atoms": 8, "film_atoms_near_the_least": 3, "near_means_within_angstrom": 0.35}}, "in_the_top_angstrom_of_a_cell_of_the_bare_face": "3 N, 2 Mg and 2 Si", "area_angstrom2": 128.3, "film_principal_strains": [0.0512, -0.0592], "angle_as_laid_between_film_shortest_in_plane_bond_and_face_shortest_repeat_degrees": 10.5, "k_mesh": [3, 2, 1], "electron_barrier_with_HSE06_edges_eV": 3.21, "ceramic_HSE06_gap_on_its_mesh_eV": 5.58, "barrier_range_over_the_middle_atoms_eV": 0.63, "barrier_definition": "The bulk's HSE06 conduction edge, lined up on the electrostatic potential at the slab's middle atoms, less the slab's r²SCAN+rVV10 Fermi level. The range is the span of those atoms' line-ups. That span is between single sites of a thin, relaxed slab, and isn't the mean's error. In 173 test designs the innermost atoms alone moved the mean by at most about 0.25 eV.", "bulk_HSE06_and_r2SCAN_edges_seconds_on_16_CPUs": 57, "crystals": ["MgSiN₂ is indexed in Pna21, with a = 5.263 Å, b = 6.444 Å, c = 4.979 Å, as DFT relaxed it. It started from the Materials Project's entry mp-3677, which PET-MAD relaxed first.", "Sb is indexed in R-3m, with a = 4.328 Å, c = 11.344 Å, as DFT relaxed it. It started from the Crystallography Open Database's entry 9009655, which PET-MAD relaxed first."], "structure_relaxed_by_PET_MAD": {"cell_angstrom": [[-6.444, 4.979, 0.0], [-6.444, -14.936, 0.0], [0.0, 0.0, 31.721]], "elements": ["N", "N", "N", "N", "Mg", "Mg", "Mg", "Mg", "Si", "Si", "Si", "Si", "N", "N", "N", "N", "N", "N", "N", "N", "Si", "Si", "Si", "Si", "Mg", "Mg", "Mg", "Mg", "N", "N", "N", "N", "N", "N", "N", "N", "Mg", "Mg", "Mg", "Mg", "Si", "Si", "Si", "Si", "N", "N", "N", "N", "N", "N", "N", "N", "Si", "Si", "Si", "Si", "Mg", "Mg", "Mg", "Mg", "N", "N", "N", "N", "N", "N", "N", "N", "Mg", "Mg", "Mg", "Mg", "Si", "Si", "Si", "Si", "N", "N", "N", "N", "N", "N", "N", "N", "Si", "Si", "Si", "Si", "Mg", "Mg", "Mg", "Mg", "N", "N", "N", "N", "N", "N", "N", "N", "Mg", "Mg", "Mg", "Mg", "Si", "Si", "Si", "Si", "N", "N", "N", "N", "N", "N", "N", "N", "Si", "Si", "Si", "Si", "Mg", "Mg", "Mg", "Mg", "N", "N", "N", "N", "Sb", "Sb", "Sb", "Sb", "Sb", "Sb", "Sb", "Sb", "Sb", "Sb", "Sb", "Sb", "Sb", "Sb", "Sb", "Sb", "Sb", "Sb", "Sb", "Sb", "Sb", "Sb", "Sb", "Sb", "Sb", "Sb", "Sb", "Sb", "Sb", "Sb", "Sb", "Sb", "Sb", "Sb", "Sb", "Sb", "Sb", "Sb", "Sb", "Sb", "Sb", "Sb", "Sb", "Sb", "Sb", "Sb", "Sb", "Sb"], "positions_angstrom": [[-5.499, -10.423, 5.5], [-5.499, -5.445, 5.5], [-11.943, -10.423, 5.5], [-5.499, -0.466, 5.5], [-5.625, -12.433, 5.537], [-5.625, -7.455, 5.537], [-5.625, 2.503, 5.537], [-5.625, -2.476, 5.537], [-8.925, -7.356, 6.056], [-8.925, -2.378, 6.056], [-8.925, -12.335, 6.056], [-2.481, -2.378, 6.056], [-9.052, -5.739, 5.852], [-2.608, -5.739, 5.852], [-9.052, -10.718, 5.852], [-2.608, -0.76, 5.852], [-10.311, -8.244, 6.28], [-3.867, -8.244, 6.28], [-3.867, 1.714, 6.28], [-3.867, -3.265, 6.28], [-10.567, -10.002, 6.349], [-10.567, -5.024, 6.349], [-4.124, -0.045, 6.349], [-4.124, -5.024, 6.349], [-7.215, -5.037, 6.391], [-7.215, -0.059, 6.391], [-7.215, -10.016, 6.391], [-0.771, -0.059, 6.391], [-7.428, -7.933, 6.592], [-7.428, -2.954, 6.592], [-7.428, -12.912, 6.592], [-7.428, 2.024, 6.592], [-10.654, -5.403, 8.116], [-4.21, -5.403, 8.116], [-10.654, -10.381, 8.116], [-4.21, -0.424, 8.116], [-10.506, -7.519, 8.281], [-4.063, -7.519, 8.281], [-4.063, 2.438, 8.281], [-4.063, -2.541, 8.281], [-7.239, -7.452, 8.318], [-7.239, -2.474, 8.318], [-7.239, -12.431, 8.318], [-7.239, 2.505, 8.318], [-7.064, -5.734, 8.411], [-7.064, -0.756, 8.411], [-7.064, -10.713, 8.411], [-0.62, -0.756, 8.411], [-5.841, -13.209, 8.925], [-5.841, -8.23, 8.925], [-5.841, 1.727, 8.925], [-5.841, -3.252, 8.925], [-12.079, -9.957, 9.025], [-5.635, -9.957, 9.025], [-5.635, 0.001, 9.025], [-5.635, -4.978, 9.025], [-8.874, -5.038, 9.099], [-2.43, -5.038, 9.099], [-8.874, -10.017, 9.099], [-2.43, -0.06, 9.099], [-8.664, -7.914, 9.228], [-8.664, -2.935, 9.228], [-8.664, -12.893, 9.228], [-2.22, -2.935, 9.228], [-5.458, -10.38, 10.749], [-5.466, -5.42, 10.747], [-11.885, -10.383, 10.738], [-5.45, -0.447, 10.729], [-5.655, -12.5, 10.88], [-5.67, -7.545, 10.889], [-5.648, 2.453, 10.866], [-5.661, -2.556, 10.86], [-8.863, -7.461, 10.935], [-8.879, -2.492, 10.919], [-8.856, -12.435, 10.924], [-2.407, -2.492, 10.921], [-9.061, -5.734, 11.047], [-2.635, -5.748, 11.024], [-9.054, -10.713, 11.033], [-2.6, -0.765, 11.036], [-10.277, -8.223, 11.566], [-3.84, -8.22, 11.585], [-3.832, 1.727, 11.548], [-3.842, -3.25, 11.528], [-10.46, -9.95, 11.671], [-10.476, -4.969, 11.677], [-4.014, 0.005, 11.622], [-4.035, -4.967, 11.65], [-7.266, -5.043, 11.747], [-7.292, -0.052, 11.642], [-7.271, -10.028, 11.768], [-0.805, -0.02, 11.712], [-7.466, -7.89, 11.909], [-7.458, -2.915, 11.843], [-7.45, -12.854, 11.868], [-7.426, 2.037, 11.821], [-10.653, -5.439, 13.395], [-4.18, -5.394, 13.39], [-10.606, -10.417, 13.395], [-4.244, -0.484, 13.331], [-10.452, -7.532, 13.526], [-4.007, -7.5, 13.571], [-3.984, 2.411, 13.523], [-4.056, -2.569, 13.494], [-7.24, -7.48, 13.616], [-7.291, -2.508, 13.531], [-7.248, -12.5, 13.593], [-7.287, 2.506, 13.533], [-7.074, -5.741, 13.752], [-7.124, -0.753, 13.669], [-7.106, -10.747, 13.748], [-0.575, -0.756, 13.608], [-5.794, -13.209, 14.116], [-5.816, -8.243, 14.146], [-5.825, 1.73, 14.097], [-5.855, -3.249, 14.106], [-12.085, -9.904, 14.167], [-5.672, -9.919, 14.194], [-5.709, 0.103, 13.909], [-5.648, -4.908, 14.163], [-8.89, -5.037, 14.511], [-2.395, -4.783, 14.439], [-8.875, -10.051, 14.564], [-2.432, -0.439, 14.431], [-8.673, -7.905, 14.538], [-8.67, -2.947, 14.479], [-8.668, -13.067, 14.442], [-2.279, -2.742, 14.388], [-7.833, -2.76, 16.492], [-11.564, -0.597, 16.873], [-11.86, -5.346, 16.837], [-12.037, -10.447, 16.795], [-13.698, -14.013, 17.078], [-15.302, -2.71, 16.616], [-15.259, -8.197, 16.526], [-16.87, -11.523, 17.15], [-9.143, -4.982, 17.721], [-12.835, -2.91, 18.113], [-12.801, -7.953, 18.014], [-14.4, -11.722, 18.596], [-9.092, -0.921, 18.338], [-9.315, -10.589, 17.534], [-17.807, -9.349, 18.699], [-12.069, 1.551, 18.697], [-6.057, -1.038, 20.929], [-9.279, 1.452, 20.929], [-10.085, -2.905, 20.929], [-10.89, -7.261, 20.929], [-11.696, -11.617, 20.929], [-13.307, -0.415, 20.929], [-14.112, -4.772, 20.929], [-14.918, -9.128, 20.929], [-7.668, -3.112, 22.439], [-10.89, -0.623, 22.439], [-11.696, -4.979, 22.439], [-12.501, -9.336, 22.439], [-13.307, -13.692, 22.439], [-14.918, -2.49, 22.439], [-15.723, -6.846, 22.439], [-16.529, -11.202, 22.439], [-9.279, -5.187, 24.71], [-12.501, -2.697, 24.71], [-13.307, -7.054, 24.71], [-14.112, -11.41, 24.71], [-8.474, -0.83, 24.71], [-10.085, -9.543, 24.71], [-17.334, -8.921, 24.71], [-11.696, 1.659, 24.71], [-6.057, -1.038, 26.221], [-9.279, 1.452, 26.221], [-10.085, -2.905, 26.221], [-10.89, -7.261, 26.221], [-11.696, -11.617, 26.221], [-13.307, -0.415, 26.221], [-14.112, -4.772, 26.221], [-14.918, -9.128, 26.221]]}, "structure_relaxed_by_DFT": {"cell_angstrom": [[-6.444, 4.979, 0.0], [-6.444, -14.936, 0.0], [0.0, 0.0, 31.721]], "elements": ["N", "N", "N", "N", "Mg", "Mg", "Mg", "Mg", "Si", "Si", "Si", "Si", "N", "N", "N", "N", "N", "N", "N", "N", "Si", "Si", "Si", "Si", "Mg", "Mg", "Mg", "Mg", "N", "N", "N", "N", "N", "N", "N", "N", "Mg", "Mg", "Mg", "Mg", "Si", "Si", "Si", "Si", "N", "N", "N", "N", "N", "N", "N", "N", "Si", "Si", "Si", "Si", "Mg", "Mg", "Mg", "Mg", "N", "N", "N", "N", "N", "N", "N", "N", "Mg", "Mg", "Mg", "Mg", "Si", "Si", "Si", "Si", "N", "N", "N", "N", "N", "N", "N", "N", "Si", "Si", "Si", "Si", "Mg", "Mg", "Mg", "Mg", "N", "N", "N", "N", "N", "N", "N", "N", "Mg", "Mg", "Mg", "Mg", "Si", "Si", "Si", "Si", "N", "N", "N", "N", "N", "N", "N", "N", "Si", "Si", "Si", "Si", "Mg", "Mg", "Mg", "Mg", "N", "N", "N", "N", "Sb", "Sb", "Sb", "Sb", "Sb", "Sb", "Sb", "Sb", "Sb", "Sb", "Sb", "Sb", "Sb", "Sb", "Sb", "Sb", "Sb", "Sb", "Sb", "Sb", "Sb", "Sb", "Sb", "Sb", "Sb", "Sb", "Sb", "Sb", "Sb", "Sb", "Sb", "Sb", "Sb", "Sb", "Sb", "Sb", "Sb", "Sb", "Sb", "Sb", "Sb", "Sb", "Sb", "Sb", "Sb", "Sb", "Sb", "Sb"], "positions_angstrom": [[-5.499, -10.423, 5.5], [-5.499, -5.445, 5.5], [-11.943, -10.423, 5.5], [-5.499, -0.466, 5.5], [-5.625, -12.433, 5.537], [-5.625, -7.455, 5.537], [-5.625, 2.503, 5.537], [-5.625, -2.476, 5.537], [-8.925, -7.356, 6.056], [-8.925, -2.378, 6.056], [-8.925, -12.335, 6.056], [-2.481, -2.378, 6.056], [-9.052, -5.739, 5.852], [-2.608, -5.739, 5.852], [-9.052, -10.718, 5.852], [-2.608, -0.76, 5.852], [-10.311, -8.244, 6.28], [-3.867, -8.244, 6.28], [-3.867, 1.714, 6.28], [-3.867, -3.265, 6.28], [-10.567, -10.002, 6.349], [-10.567, -5.024, 6.349], [-4.124, -0.045, 6.349], [-4.124, -5.024, 6.349], [-7.215, -5.037, 6.391], [-7.215, -0.059, 6.391], [-7.215, -10.016, 6.391], [-0.771, -0.059, 6.391], [-7.428, -7.933, 6.592], [-7.428, -2.954, 6.592], [-7.428, -12.912, 6.592], [-7.428, 2.024, 6.592], [-10.654, -5.403, 8.116], [-4.21, -5.403, 8.116], [-10.654, -10.381, 8.116], [-4.21, -0.424, 8.116], [-10.506, -7.519, 8.281], [-4.063, -7.519, 8.281], [-4.063, 2.438, 8.281], [-4.063, -2.541, 8.281], [-7.239, -7.452, 8.318], [-7.239, -2.474, 8.318], [-7.239, -12.431, 8.318], [-7.239, 2.505, 8.318], [-7.064, -5.734, 8.411], [-7.064, -0.756, 8.411], [-7.064, -10.713, 8.411], [-0.62, -0.756, 8.411], [-5.841, -13.209, 8.925], [-5.841, -8.23, 8.925], [-5.841, 1.727, 8.925], [-5.841, -3.252, 8.925], [-12.079, -9.957, 9.025], [-5.635, -9.957, 9.025], [-5.635, 0.001, 9.025], [-5.635, -4.978, 9.025], [-8.874, -5.038, 9.099], [-2.43, -5.038, 9.099], [-8.874, -10.017, 9.099], [-2.43, -0.06, 9.099], [-8.664, -7.914, 9.228], [-8.664, -2.935, 9.228], [-8.664, -12.893, 9.228], [-2.22, -2.935, 9.228], [-5.456, -10.388, 10.743], [-5.465, -5.427, 10.742], [-11.884, -10.389, 10.734], [-5.45, -0.45, 10.726], [-5.654, -12.506, 10.883], [-5.669, -7.549, 10.892], [-5.649, 2.446, 10.871], [-5.658, -2.556, 10.862], [-8.865, -7.465, 10.934], [-8.88, -2.494, 10.918], [-8.857, -12.438, 10.924], [-2.407, -2.494, 10.922], [-9.059, -5.736, 11.042], [-2.634, -5.75, 11.018], [-9.054, -10.715, 11.027], [-2.602, -0.766, 11.033], [-10.277, -8.229, 11.563], [-3.841, -8.226, 11.578], [-3.832, 1.725, 11.548], [-3.842, -3.254, 11.522], [-10.46, -9.958, 11.671], [-10.476, -4.976, 11.675], [-4.016, 0.001, 11.626], [-4.034, -4.972, 11.649], [-7.263, -5.042, 11.75], [-7.292, -0.056, 11.652], [-7.268, -10.032, 11.768], [-0.804, -0.026, 11.715], [-7.471, -7.901, 11.9], [-7.457, -2.923, 11.832], [-7.451, -12.866, 11.856], [-7.428, 2.029, 11.815], [-10.653, -5.464, 13.382], [-4.18, -5.409, 13.38], [-10.6, -10.436, 13.386], [-4.245, -0.499, 13.326], [-10.453, -7.549, 13.527], [-4.011, -7.51, 13.57], [-3.984, 2.392, 13.536], [-4.054, -2.579, 13.496], [-7.238, -7.493, 13.608], [-7.3, -2.525, 13.527], [-7.243, -12.517, 13.581], [-7.287, 2.49, 13.532], [-7.067, -5.759, 13.744], [-7.131, -0.77, 13.669], [-7.101, -10.766, 13.729], [-0.569, -0.775, 13.595], [-5.791, -13.234, 14.088], [-5.815, -8.266, 14.111], [-5.825, 1.707, 14.084], [-5.856, -3.266, 14.083], [-12.079, -9.929, 14.177], [-5.666, -9.94, 14.192], [-5.711, 0.078, 13.924], [-5.642, -4.921, 14.162], [-8.889, -5.048, 14.48], [-2.401, -4.8, 14.453], [-8.867, -10.06, 14.537], [-2.423, -0.458, 14.433], [-8.669, -7.921, 14.538], [-8.681, -2.985, 14.459], [-8.656, -13.1, 14.434], [-2.28, -2.762, 14.385], [-7.824, -2.799, 16.504], [-11.433, -0.54, 16.893], [-11.861, -5.328, 16.819], [-12.013, -10.497, 16.785], [-13.704, -14.045, 17.115], [-15.259, -2.724, 16.627], [-15.192, -8.231, 16.52], [-16.951, -11.538, 17.145], [-9.165, -5.015, 17.742], [-12.755, -2.845, 18.056], [-12.71, -7.984, 17.962], [-14.498, -11.772, 18.579], [-9.001, -0.991, 18.435], [-9.282, -10.612, 17.486], [-17.782, -9.3, 18.66], [-12.184, 1.582, 18.716], [-6.054, -1.028, 20.877], [-9.276, 1.461, 20.877], [-10.081, -2.895, 20.877], [-10.887, -7.251, 20.877], [-11.692, -11.608, 20.877], [-13.303, -0.406, 20.877], [-14.109, -4.762, 20.877], [-14.914, -9.118, 20.877], [-7.665, -3.102, 22.388], [-10.887, -0.613, 22.388], [-11.692, -4.969, 22.388], [-12.498, -9.326, 22.388], [-13.303, -13.682, 22.388], [-14.914, -2.48, 22.388], [-15.72, -6.836, 22.388], [-16.525, -11.193, 22.388], [-9.276, -5.177, 24.659], [-12.498, -2.688, 24.659], [-13.303, -7.044, 24.659], [-14.109, -11.4, 24.659], [-8.47, -0.82, 24.659], [-10.082, -9.533, 24.659], [-17.331, -8.911, 24.659], [-11.692, 1.669, 24.659], [-6.054, -1.028, 26.169], [-9.276, 1.461, 26.169], [-10.081, -2.895, 26.169], [-10.887, -7.251, 26.169], [-11.692, -11.608, 26.169], [-13.303, -0.406, 26.169], [-14.109, -4.762, 26.169], [-14.914, -9.118, 26.169]]}, "work_of_adhesion_is_capped": "The calculated work to part is larger than the metal's own work of cohesion, so the work of adhesion is the latter. The work to part is the interface's, and a margin of under about 0.1 J/m² doesn't settle which would break first.", "notes_on_the_results": {"warnings": ["The first layer's atoms have moved sideways against one another by 0.7 Å in rms, so that layer has turned or rearranged under the rest of the film, and the results are for that structure. In PET-MAD this placing takes 0.49 J/m² to part, against a median of 0.46 for all 16."]}, "run_times": ["search of a film's placings with PET-MAD (176 atoms): 109 s on 16 vCPUs (Intel Xeon).", "r²SCAN+rVV10 relaxation of a slab, 5 runs (48 to 176 atoms): 51 to 582 s each on 16 vCPUs (AMD EPYC, Intel Xeon).", "r²SCAN+rVV10 levels of a slab (176 atoms): 144 s on 16 vCPUs (AMD EPYC)."]}